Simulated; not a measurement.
{"formula": "Ba(N3)2", "space_group": "P2_1/m", "property": "the electronic and static permittivities, Born charges and optical vibrations at Γ", "method": {"name": "the dielectric response, starting from the crystal as relaxed in HSE06+D3", "program": "our DFT code", "run_in": "HSE06+D3", "by_quantity": ["birefringence: HSE06+D3, of the electrons alone, at long wavelengths; in size", "refractive index: HSE06+D3, of the electrons alone, at long wavelengths"], "in_general": "Perturbation theory gives the electronic permittivity and, except in most magnets, the Born charges. Where it can't take the ground state's functional, another stands in. Harmonic vibrations give the ions' part. Against measurements, r²SCAN's electronic permittivity was typically 5% off (HSE06's 2%), at worst 31% high or 66% low, and the top frequency 3%. Across 120 crystals, r²SCAN's static permittivity was typically 4% off below 20, and 21% above. Our DFT code gives the electrons' response and force constants. A repeat uses VASP. Our own scripts take slopes where runs give only forces or Berry phases, impose symmetry and sum rules, find the modes, and apply Gonze and Lee's formulas.", "caveats": ["Our DFT code calculated the response to a field and the vibrations at Γ by perturbation theory in HSE06+D3, for the relaxed crystal. The force constants come from a coarser k-mesh than usual, and are corrected by the change that r²SCAN shows between the two. The field's k-mesh was a little too coarse. So the response is corrected by two thirds of the change that r²SCAN shows from that mesh to a converged one, since HSE06's electronic permittivity changed by about that share in our tests."]}, "values": {"electronic_permittivity": 2.9, "static_permittivity": 7.1, "refractive_index": 1.704, "birefringence": 0.314, "lowest_optical_vibration_at_Γ_in_cm⁻¹": 46, "highest_vibration_at_Γ_without_the_longitudinal_shift_in_cm⁻¹": 2262, "highest_vibration_at_Γ_with_the_longitudinal_shift_in_cm⁻¹": 2312}, "structure": {"cell": {"a": 5.433, "b": 4.334, "c": 9.604, "beta": 99.31}, "sites": [["Ba", "2e", 0.1715, 0.25, 0.2176], ["N", "2e", 0.1395, 0.25, 0.9037], ["N", "2e", 0.3503, 0.25, 0.8913], ["N", "2e", 0.5595, 0.25, 0.8817], ["N", "2e", 0.7093, 0.25, 0.3357], ["N", "2e", 0.7426, 0.25, 0.4585], ["N", "2e", 0.7755, 0.25, 0.5817]], "relaxed_in": "HSE06+D3", "starting_structure": "a measured one from the Crystallography Open Database"}, "notes_on_the_results": {"notes": ["Our DFT code calculated the response to a field and the vibrations at Γ by perturbation theory in HSE06+D3, for the relaxed crystal. The force constants come from a coarser k-mesh than usual, and are corrected by the change that r²SCAN shows between the two. The field's k-mesh was a little too coarse. So the response is corrected by two thirds of the change that r²SCAN shows from that mesh to a converged one, since HSE06's electronic permittivity changed by about that share in our tests. Uncorrected, its mean is 2.88.", "Electronic permittivity ε∞, with the ions held: 2.32 along b, and from 3.01 to 3.38 in the plane of a and c, with a mean of 2.90. Well below the gap and above the vibrations, the mean gives a refractive index of 1.704, and the birefringence is 0.314.", "Born charges in e, as means over directions, with their range over an element's sites: Ba +2.89, N −1.65 to +1.53.", "Static permittivity, with the ions free and the cell held: 5.29 along b, and from 7.49 to 8.39 in the plane of a and c, with a mean of 7.06. Of the 4.15 that the ions add to the mean, 1.32 comes from the vibration at 146 cm⁻¹ (kinetic energy 70% N and 30% Ba), 1.25 from that at 122 cm⁻¹ (66% N and 34% Ba) and 0.49 from that at 119 cm⁻¹ (81% N and 19% Ba). The lowest vibration that adds 0.1 or more is at 106 cm⁻¹ (94% N), and adds 0.17. The polar vibrations' mean frequency, weighted by what each adds and taken over inverse squares, is 137 cm⁻¹.", "Optical vibrations at Γ, without the longitudinal shift, run from 46 to 2262 cm⁻¹, and number 39. The lowest one's kinetic energy is 74% Ba and 26% N, and the highest one's 100% N. With the field that a long polar wave brings, the highest frequency in any direction is 2312 cm⁻¹."]}, "run_times": {"this_calculation": ["Our DFT code, HSE06+D3 DFPT Γ-point phonons with their ground state (14 atoms, 18 k-points): 12 min on 16 vCPUs (Intel Xeon).", "Our DFT code, r²SCAN DFPT Γ-point phonons with their ground state, 2 runs (14 atoms): 72 s (18 k-points) and 3.6 min (48 k-points) on 16 vCPUs (Intel Xeon).", "Our DFT code, HSE06 single point (14 atoms, 12 k-points): 13 s on 16 vCPUs (AMD EPYC).", "Our DFT code, HSE06 DFPT permittivity and Born charges with their ground state (14 atoms, 12 k-points): 4.5 min on 16 vCPUs (Intel Xeon).", "Our DFT code, r²SCAN DFPT permittivity and Born charges with their ground state (14 atoms, 12 k-points): 32 s on 4 vCPUs (AMD EPYC).", "Our DFT code, r²SCAN DFPT permittivity and Born charges with their ground state (14 atoms, 48 k-points): 22 s on 16 vCPUs (AMD EPYC).", "Together these used 5.9 vCPU-hours."]}}